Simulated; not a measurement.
{"formula": "Ba3CuSb2O9", "space_group": "C2/m", "property": "phonon spectrum", "method": {"name": "harmonic phonons by finite displacements in r²SCAN", "program": "Our DFT code for the forces and phonopy 4.13 for the interpolation, with our own scripts for the force constants and sums", "known_error": "In our tests of r²SCAN, 11 of 136 crystals with a measured structure had an imaginary mode, and in 7 crystals whose lowest mode was at 20i to 73i cm⁻¹, VASP's lay within 9 cm⁻¹ of it."}, "notes": ["The force constants are from frozen waves at 6 distinct wavevectors, on a superlattice that is at least 11 Å across.", "The LO–TO splitting is from Born charges and ε∞ found by perturbation theory in our DFT code with PBEsol+U, on the crystal as relaxed in PBEsol+U, with a U of 7 eV on Cu, so the longitudinal modes and the highest frequency are less sure than the rest.", "The zone's boundary is listed only where a wave doubles the cell.", "The dispersion's lines are in the reciprocal axes of the conventional cell, and run from Γ up to the wave that doubles the primitive cell. A point with * is interpolated, which is least sure for the lowest branches, and can make a real mode imaginary. At ζ = 0 the longitudinal modes have their shift for that direction.", "A negative frequency is an imaginary one.", "Wavevectors q are in the reciprocal axes of the conventional cell.", "The values leave out spin–orbit coupling.", "The remaining notes are on the crystal's structure and ground state.", "r²SCAN can choose the wrong magnetic order, or give one to a crystal that really has none."], "caution": "Some of these results are doubtful; see the notes after them.", "values": {"has_imaginary_modes": true, "most_imaginary_frequency_cm-1": -49, "most_imaginary_at": "q = (0, 0, 1/2)", "highest_frequency_cm-1": 706, "optical_frequencies_at_gamma_cm-1": [98, 101, 102, 105, 109, 117, 134, 135, 143, 144, 147, 150, 153, 164, 166, 173, 175, 230, 230, 239, 242, 248, 261, 271, 275, 281, 288, 326, 339, 352, 352, 374, 396, 458, 480, 498, 579, 593, 603, 604, 696, 706], "frequencies_at_zone_boundary_cm-1": {"q = (0, 0, 1/2)": [-49, 61, 72, 76, 93, 104, 104, 119, 121, 123, 127, 130, 139, 147, 149, 151, 161, 170, 178, 195, 210, 211, 230, 251, 256, 275, 284, 286, 287, 308, 326, 350, 356, 356, 396, 415, 418, 481, 532, 591, 594, 598, 684, 690, 705], "q = (1, 0, 0)": [65, 84, 89, 89, 91, 101, 103, 111, 124, 124, 149, 158, 161, 164, 168, 181, 190, 195, 197, 206, 208, 221, 245, 248, 258, 282, 285, 297, 309, 312, 315, 336, 341, 402, 410, 415, 420, 534, 542, 570, 599, 607, 675, 692, 694], "q = (1, 0, 1/2)": [71, 87, 89, 92, 100, 102, 111, 114, 138, 139, 147, 153, 154, 162, 164, 171, 189, 201, 209, 209, 229, 230, 233, 239, 245, 281, 288, 293, 294, 315, 321, 332, 333, 394, 411, 429, 462, 497, 542, 575, 605, 611, 673, 684, 692], "q = (1/2, 1/2, 0)": [73, 81, 87, 91, 103, 105, 106, 110, 118, 132, 143, 143, 153, 169, 173, 178, 180, 194, 203, 205, 234, 242, 246, 247, 249, 268, 293, 296, 311, 324, 325, 329, 344, 393, 399, 411, 471, 515, 523, 591, 595, 617, 684, 684, 694], "q = (1/2, 1/2, 1/2)": [88, 91, 92, 101, 102, 104, 110, 112, 124, 135, 138, 142, 153, 160, 167, 173, 181, 204, 204, 210, 226, 231, 247, 249, 255, 274, 288, 297, 311, 316, 324, 329, 335, 398, 400, 413, 476, 511, 566, 581, 604, 618, 646, 694, 699]}, "dispersion_cm-1": {"(ζ, 0, 0)": {"ζ = 0": [0, 0, 0, 98, 101, 102, 105, 113, 117, 134, 136, 144, 144, 147, 153, 155, 164, 166, 175, 177, 230, 234, 242, 246, 248, 261, 271, 281, 287, 326, 339, 351, 352, 374, 378, 396, 458, 481, 498, 579, 594, 604, 685, 696, 706], "ζ = 1/2*": [47, 55, 92, 94, 95, 99, 109, 111, 120, 135, 140, 147, 155, 161, 162, 170, 170, 174, 188, 206, 210, 227, 236, 238, 254, 271, 274, 293, 298, 320, 325, 348, 351, 389, 395, 403, 434, 505, 521, 587, 593, 602, 684, 688, 702], "ζ = 1": [65, 84, 89, 89, 91, 101, 103, 111, 124, 124, 149, 158, 161, 164, 168, 181, 190, 195, 197, 206, 208, 221, 245, 248, 258, 282, 285, 297, 309, 312, 315, 336, 341, 402, 410, 415, 420, 534, 542, 570, 599, 607, 675, 692, 694]}, "(0, ζ, 0)": {"ζ = 0": [0, 0, 0, 98, 101, 102, 108, 109, 117, 134, 135, 143, 147, 148, 150, 157, 166, 171, 173, 175, 230, 239, 242, 242, 260, 271, 275, 281, 288, 326, 339, 351, 352, 367, 374, 396, 462, 480, 498, 579, 593, 603, 670, 696, 706], "ζ = 1/6*": [-9, 34, 56, 95, 100, 105, 105, 109, 118, 134, 138, 142, 148, 150, 157, 164, 166, 174, 179, 187, 230, 238, 240, 249, 259, 263, 275, 282, 298, 324, 338, 351, 352, 373, 377, 397, 471, 474, 514, 580, 594, 603, 671, 696, 705], "ζ = 1/2*": [52, 83, 89, 95, 101, 103, 109, 111, 120, 144, 145, 146, 157, 158, 161, 165, 192, 194, 208, 209, 232, 240, 244, 247, 254, 277, 290, 299, 304, 320, 329, 333, 341, 392, 397, 410, 474, 512, 522, 589, 599, 615, 676, 690, 694], "ζ = 1": [65, 84, 89, 89, 91, 101, 103, 111, 124, 124, 149, 158, 161, 164, 168, 181, 190, 195, 197, 206, 208, 221, 245, 248, 258, 282, 285, 297, 309, 312, 315, 336, 341, 402, 410, 415, 420, 534, 542, 570, 599, 607, 675, 692, 694]}, "(0, 0, ζ)": {"ζ = 0": [0, 0, 0, 100, 101, 102, 105, 110, 117, 134, 136, 144, 147, 147, 151, 153, 164, 166, 175, 194, 230, 230, 242, 248, 249, 261, 271, 275, 281, 326, 339, 350, 352, 358, 396, 396, 458, 485, 498, 579, 603, 604, 672, 697, 706], "ζ = 1/4*": [-22, 37, 70, 80, 92, 101, 110, 114, 120, 125, 127, 137, 139, 144, 149, 151, 169, 173, 186, 189, 218, 220, 232, 250, 255, 264, 273, 285, 286, 318, 332, 353, 354, 356, 390, 413, 432, 483, 520, 583, 601, 601, 677, 695, 706], "ζ = 1/2": [-49, 61, 72, 76, 93, 104, 104, 119, 121, 123, 127, 130, 139, 147, 149, 151, 161, 170, 178, 195, 210, 211, 230, 251, 256, 275, 284, 286, 287, 308, 326, 350, 356, 356, 396, 415, 418, 481, 532, 591, 594, 598, 684, 690, 705]}}, "density_of_states": {"bin_width_cm-1": 40, "percent_of_modes": [0, 3, 15, 12, 10, 8, 9, 9, 6, 3, 4, 2, 2, 2, 4, 2, 2, 5], "percent_imaginary": 0.1}, "mean_frequency_cm-1": null, "zero_point_energy_meV_per_atom": null, "vibrational_entropy_J_per_K_mol_atoms": null, "isochoric_heat_capacity_J_per_K_mol_atoms": null}, "structure": {"cell": {"a": 9.906, "b": 5.826, "c": 7.114, "beta": 92.2}, "sites": [["Ba", "2a", 0, 0, 0], ["Ba", "4i", 0.3355, 0, 0.3453], ["Cu", "2c", 0, 0, 0.5], ["Sb", "4i", 0.3297, 0, 0.8282], ["O", "2b", 0, 0.5, 0], ["O", "4e", 0.25, 0.25, 0], ["O", "4i", 0.1592, 0, 0.6755], ["O", "8j", 0.0933, 0.2584, 0.3222]], "relaxed_in": "r²SCAN", "starting_structure": "a calculated one from the Alexandria database"}, "ground_state": {"method": "r²SCAN", "program": "our DFT code", "energy_above_hull_meV_per_atom": 7, "magnetic_order": "antiferromagnetic"}, "notes_on_the_results": {"notes": ["There are imaginary modes at 1 of the 6 wavevectors that were calculated. The lowest calculated mode is 49i cm⁻¹ at q = (0, 0, 1/2). It has 48% of its kinetic energy on Sb, 28% on Ba and 23% on O, and moves the atoms mostly along b. O moves furthest. So the crystal would distort at 0 K, unless zero-point motion prevents it. Heat can make such a structure stable, which harmonic phonons can't show.", "The optical frequencies at Γ are without the shift of the longitudinal modes, which takes none above the highest.", "The sums over the modes don't count as values, since they need every mode to be real. With every imaginary mode, which is 0.1% of all, taken as a real one of the same size, the sums over the zone give a mean frequency of 287 cm⁻¹, a zero-point energy of 53.4 meV per atom, and at 298 K an entropy of 24.3 and a heat capacity of 20.7 J/(K·mol of atoms). The lowest gap in the spectrum runs from 619 to 646 cm⁻¹.", "The forces are those of its calculated antiferromagnetic order at 0 K.", "The remaining notes are on the crystal's structure and ground state.", "The crystal's relaxation began in space group P-3m1 with 15 atoms in the primitive cell, and didn't keep that symmetry.", "Against the structure on which the magnetic orders were first compared, the lowest one's relaxation strains the crystal by up to 2.3% and shifts atoms by up to 0.11 Å.", "The ground state's band edges weren't searched for again with spin–orbit coupling, so its gap with that may be too wide.", "Without a U, the gap in r²SCAN of a compound with moments on an open d shell can be several times too narrow."]}, "run_times": {"this_property": ["Our DFT code, r²SCAN single point, 131 runs (spin-polarised): from 44 s (30 atoms, 144 k-points) to 2.5 min (60 atoms, 72 k-points) on 16 vCPUs, summing to 3.5 h.", "Our DFT code, PBEsol+U single point, 2 runs (30 atoms, 24 k-points, spin-polarised): 23 to 25 s each on 4 vCPUs (AMD EPYC).", "Our DFT code, PBEsol+U single point, 2 runs (30 atoms, spin-polarised): 28 s (96 k-points) and 33 s (128 k-points) on 16 vCPUs (AMD EPYC).", "Our DFT code, PBEsol+U search for the lowest filling of the orbitals (30 atoms, 8 k-points, spin-polarised, light settings): 82 s on 4 vCPUs (AMD EPYC).", "Our DFT code, PBEsol+U relaxation (30 atoms, 48 k-points, spin-polarised, 6 steps): 26 s on 16 vCPUs (AMD EPYC).", "Our DFT code, PBEsol+U single point with band energies, 2 runs (30 atoms, 96 k-points, spin-polarised): 36 s (bands at 25 k-points) and 68 s (bands at 117 k-points) on 16 vCPUs (AMD EPYC).", "Our DFT code, PBEsol+U DFPT permittivity and Born charges with their ground state (30 atoms, 96 k-points, further k-points of its own for the field's response, spin-polarised): 8.2 min on 16 vCPUs (AMD EPYC).", "phonopy, phonon spectrum and thermal properties from given force constants (15 atoms): 5 s on 4 vCPUs (AMD EPYC).", "phonopy, phonon density of states from given force constants (15 atoms): 2 s on 4 vCPUs (AMD EPYC).", "phonopy, phonon dispersion from given force constants (15 atoms): 2 s on 4 vCPUs (AMD EPYC).", "Together these used 60 vCPU-hours."]}}